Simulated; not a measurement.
{"material": "amorphous Al₅₇Hf₄₃ oxide", "family": "amorphous high-κ oxides", "design": {"base": "Hf", "second": "Al", "second_percent": 57, "third": null, "third_percent": 0, "fourth": null, "fourth_percent": 0, "nitrogen": 0}, "nominal_atomic_percent": {"Al": 20.99, "Hf": 15.84, "O": 63.17}, "method": "One cell of this glass, which learned potentials quenched from the melt and DFT then relaxed. One cell's values scatter about the glass's. Springs kept the hot anions from pairing. So fast a quench leaves more disorder than a real glass has, and the composition may really crystallise or unmix. VASP then calculated the cells in r²SCAN+rVV10 at one k-point, without spin. A cell counts as relaxed if no force is over 0.15 eV/Å. A learned potential proposes how the ions follow a strain or a field, and directions in which it slides are pinned. That can leave one cell's modulus a fifth too high. The moduli are Voigt's averages, an upper bound. Neighbours are counted within 1.32 times the cation's usual distance to its three nearest anions, and their means are over the cations. The mean bond length averages each kind of bond's median. The formation energy is from the elements' crystals and molecules, whose runs had their own cutoff and k-meshes, with no correction. The electrons' responses are plain r²SCAN's. The spectrum is of independent electrons on a finer mesh, with the empty bands raised by HSE06's shift. Tauc's line is fitted where α is 30,000 to 200,000 per cm, and no gap is given where it ends well below the cells' lowest transitions. The index is at 633 nm, from ε∞ in a finite field, with that spectrum's dispersion.", "check_against_measurements": {"summary": "Against measurements on dense films and bulk glasses of oxides and oxynitrides, this method's mean error, and its root-mean-square error in a change, were: density 1% low and 5% (45 cases); Young's modulus 18% low and 21% (29 cases); index 1% high and 3% (34 cases); dielectric constant κ 3% low and 37% (76 cases); Tauc gap 13% low and 23% (31 cases, and 1 with no value). Over amorphous materials of all sorts, they were 1% high and 2% for 50 bond lengths, and 1% high and 13% for 53 coordination numbers. No formation energy or thermal conductivity was compared.", "properties": {"density": {"bar": "met", "least_change_taken_as_resolved": "12%"}, "Young's modulus": {"bar": "missed, with an error in a change of 21% (23% among films), against a bar of 11% and 64% for predicting no change", "least_change_taken_as_resolved": "26%"}, "refractive index": {"bar": "missed, with an error in a change of 4.1% among films, against a bar of 3.5% and 19% for predicting no change", "least_change_taken_as_resolved": "7%"}, "dielectric constant κ": {"bar": "missed, with an error in a change of 37% (45% among films), against a bar of 15% and 90% for predicting no change", "least_change_taken_as_resolved": "57%"}, "Tauc gap": {"bar": "missed, with an error in a change of 23%, against a bar of 9% and 39% for predicting no change", "least_change_taken_as_resolved": "26%"}, "mean bond length": {"bar": "missed, with an error in a change of 2.7% among films, against a bar of 2% and 22% for predicting no change", "least_change_taken_as_resolved": "4%"}, "mean coordination number": {"bar": "missed, with an error in a change of 13% (15% among films), against a bar of 10% and 69% for predicting no change", "least_change_taken_as_resolved": "17%"}}}, "atoms_in_the_cell": {"Al": 22, "Hf": 16, "O": 65}, "density_g_per_cm3": 6.472, "youngs_modulus_gpa": 143.941, "mean_coordination": 5.605, "mean_bond_length_angstrom": 1.973, "formation_energy_ev_per_atom": -3.461, "bulk_modulus_gpa": 123.903, "shear_modulus_gpa": 55.092, "failures": [], "structure_from_the_learned_potential": {"cubic_cell_side_angstrom": 10.496, "positions_angstrom": {"Al": [[3.467, 4.707, 2.289], [8.305, 8.527, 9.769], [7.992, 9.732, 7.128], [0.427, 1.831, 1.734], [6.942, 0.821, 4.745], [8.308, 2.601, 10.447], [3.916, 9.66, 0.922], [5.794, 3.123, 0.957], [6.069, 6.504, 8.472], [8.844, 10.402, 1.936], [6.657, 1.614, 8.695], [1.513, 9.553, 3.102], [8.996, 5.584, 8.605], [0.164, 8.22, 6.045], [5.502, 3.783, 3.967], [7.925, 8.439, 4.715], [9.699, 0.415, 4.473], [0.405, 9.728, 8.773], [7.538, 6.135, 3.599], [0.828, 3.886, 9.504], [1.31, 7.156, 8.595], [0.87, 5.214, 6.583]], "Hf": [[3.672, 3.009, 7.106], [8.739, 5.5, 0.97], [2.245, 0.104, 6.172], [2.765, 1.474, 9.895], [9.791, 2.042, 7.146], [0.225, 6.151, 3.581], [5.332, 6.836, 1.596], [1.558, 7.418, 0.868], [6.638, 3.967, 6.556], [8.968, 3.414, 4.213], [4.874, 8.893, 4.488], [5.067, 9.269, 8.041], [3.484, 5.429, 9.66], [3.746, 6.096, 6.194], [4.0, 1.389, 3.108], [1.624, 3.204, 4.214]], "O": [[8.557, 6.744, 9.864], [3.298, 1.139, 7.902], [0.086, 1.912, 5.151], [2.913, 1.843, 5.46], [6.451, 7.51, 4.149], [0.613, 9.706, 5.002], [4.704, 5.036, 8.018], [1.09, 7.857, 2.948], [3.733, 7.271, 4.661], [2.294, 9.262, 1.435], [4.885, 4.481, 5.614], [8.473, 9.735, 3.645], [0.06, 0.159, 2.625], [1.411, 5.485, 9.944], [6.111, 2.355, 5.22], [8.302, 1.58, 3.752], [2.846, 7.434, 9.626], [1.191, 8.662, 7.459], [5.645, 2.693, 7.786], [0.944, 6.774, 5.45], [1.395, 0.192, 9.862], [1.999, 1.736, 2.743], [8.913, 8.466, 6.245], [3.92, 0.952, 1.126], [5.016, 7.353, 7.251], [4.867, 8.694, 2.056], [8.374, 2.102, 8.695], [1.172, 2.617, 0.234], [9.204, 1.501, 1.003], [0.658, 0.615, 7.457], [7.381, 3.951, 0.752], [6.679, 9.542, 5.656], [3.694, 3.368, 3.573], [5.745, 2.588, 2.599], [10.487, 6.258, 1.476], [8.572, 0.616, 6.085], [9.471, 4.243, 9.855], [3.298, 6.228, 1.291], [10.315, 6.254, 7.726], [5.403, 6.37, 10.132], [6.566, 0.091, 7.947], [0.396, 8.173, 9.835], [7.289, 6.592, 1.848], [2.731, 3.434, 8.887], [9.094, 9.65, 8.597], [3.021, 10.067, 3.99], [10.457, 3.086, 2.866], [1.889, 4.948, 3.113], [4.275, 9.812, 9.72], [5.549, 0.212, 3.752], [8.893, 5.0, 2.943], [8.234, 9.293, 0.799], [0.057, 4.524, 5.034], [8.946, 7.071, 4.172], [6.474, 1.871, 10.385], [2.296, 6.06, 7.595], [3.974, 9.569, 6.339], [5.116, 5.272, 2.859], [7.397, 5.43, 7.845], [7.108, 4.622, 4.504], [6.816, 8.203, 8.691], [0.381, 3.668, 7.739], [2.403, 4.297, 5.976], [4.184, 3.909, 0.672], [8.507, 3.375, 6.255]]}}, "structure_relaxed_by_dft": {"cubic_cell_side_angstrom": 10.482, "positions_angstrom": {"Al": [[3.469, 4.702, 2.289], [8.263, 8.529, 9.769], [7.976, 9.721, 7.112], [0.434, 1.833, 1.727], [6.944, 0.813, 4.744], [8.29, 2.597, 10.425], [3.914, 9.666, 0.921], [5.78, 3.112, 0.963], [6.046, 6.479, 8.453], [8.81, 10.421, 1.958], [6.629, 1.595, 8.684], [1.504, 9.548, 3.095], [8.994, 5.593, 8.59], [0.17, 8.196, 6.037], [5.498, 3.773, 3.965], [7.921, 8.412, 4.717], [9.69, 0.406, 4.466], [0.397, 9.719, 8.76], [7.521, 6.122, 3.584], [0.844, 3.889, 9.5], [1.334, 7.145, 8.587], [0.874, 5.203, 6.575]], "Hf": [[3.656, 2.991, 7.077], [8.729, 5.492, 0.96], [2.243, 0.086, 6.161], [2.772, 1.46, 9.875], [9.773, 2.046, 7.136], [0.226, 6.132, 3.569], [5.326, 6.835, 1.598], [1.563, 7.409, 0.875], [6.621, 3.973, 6.555], [8.944, 3.406, 4.202], [4.876, 8.879, 4.497], [5.045, 9.234, 8.048], [3.499, 5.413, 9.645], [3.734, 6.085, 6.167], [3.995, 1.388, 3.132], [1.617, 3.194, 4.209]], "O": [[8.566, 6.756, 9.853], [3.255, 1.14, 7.865], [0.072, 1.915, 5.146], [2.911, 1.831, 5.433], [6.444, 7.494, 4.139], [0.603, 9.688, 4.993], [4.735, 5.048, 8.003], [1.059, 7.857, 2.942], [3.734, 7.255, 4.628], [2.3, 9.252, 1.441], [4.869, 4.467, 5.608], [8.47, 9.706, 3.654], [0.052, 0.166, 2.625], [1.421, 5.5, 9.925], [6.111, 2.356, 5.208], [8.299, 1.56, 3.717], [2.89, 7.436, 9.596], [1.203, 8.653, 7.446], [5.625, 2.679, 7.771], [0.974, 6.759, 5.438], [1.369, 0.208, 9.857], [1.988, 1.724, 2.758], [8.911, 8.454, 6.245], [3.904, 0.965, 1.149], [5.022, 7.339, 7.205], [4.869, 8.696, 2.044], [8.349, 2.095, 8.676], [1.189, 2.624, 0.24], [9.2, 1.513, 0.997], [0.638, 0.601, 7.438], [7.366, 3.943, 0.746], [6.675, 9.508, 5.653], [3.691, 3.366, 3.574], [5.743, 2.581, 2.604], [0.001, 6.235, 1.475], [8.547, 0.623, 6.068], [9.464, 4.243, 9.833], [3.298, 6.225, 1.29], [10.319, 6.252, 7.709], [5.41, 6.345, 10.127], [6.542, 0.075, 7.929], [0.424, 8.167, 9.822], [7.283, 6.589, 1.837], [2.75, 3.435, 8.88], [9.067, 9.63, 8.589], [3.009, 10.046, 3.998], [10.445, 3.093, 2.859], [1.892, 4.939, 3.107], [4.235, 9.888, 9.7], [5.546, 0.207, 3.763], [8.868, 4.983, 2.928], [8.204, 9.314, 0.806], [0.043, 4.52, 5.033], [8.933, 7.038, 4.184], [6.453, 1.865, 10.371], [2.311, 6.038, 7.589], [3.976, 9.551, 6.34], [5.124, 5.258, 2.854], [7.397, 5.432, 7.838], [7.095, 4.621, 4.507], [6.776, 8.183, 8.712], [0.395, 3.66, 7.734], [2.392, 4.281, 5.963], [4.171, 3.9, 0.681], [8.487, 3.372, 6.247]]}}, "run_times": ["melt and quench on the learned potential PET-MAD-S 1.6 (with VASP's single points, to correct its pressure), 6 runs (98 to 103 atoms): 3,784 to 7,828 s each on 4 vCPUs (AMD EPYC, Intel Xeon).", "r²SCAN+rVV10 relaxation in VASP, 6 runs (98 to 103 atoms): 271 to 501 s each on 16 vCPUs (AMD EPYC, Intel Xeon).", "r²SCAN response to a field in VASP, 4 runs (98 to 103 atoms): 561 to 1,178 s each on 16 vCPUs (AMD EPYC, Intel Xeon).", "r²SCAN+rVV10 force constants in VASP, 4 runs (98 to 103 atoms): 448 to 1,754 s each on 16 vCPUs (AMD EPYC, Intel Xeon).", "r²SCAN+rVV10 elastic constants in VASP, 6 runs (98 to 103 atoms): 734 to 1,815 s each on 16 vCPUs (AMD EPYC, Intel Xeon).", "HSE06 levels in VASP, 4 runs (98 to 103 atoms): 117 to 179 s each on 16 vCPUs (AMD EPYC, Intel Xeon).", "r²SCAN optical spectrum in VASP, 4 runs (98 to 103 atoms): 405 to 688 s each on 16 vCPUs (AMD EPYC)."]}